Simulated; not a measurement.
{"formula": "TiNbMoPd", "space_group": "P4mm", "property": "Bader charges", "method": {"name": "r²SCAN, with Bader's analysis of the density", "program": "our DFT code", "known_error": "In our tests on over 100 crystals, our DFT code's and VASP's mean charges of an element differed by 0.01 e in the median, and by about 0.3 e at most, in perchlorates, where our DFT code's match a calculation with all the electrons."}, "notes": ["A Bader charge is not an oxidation state: in a salt it's usually smaller, and in an alloy it also counts how the atoms share the space.", "Our own script averages the atoms' charges, and gives any maximum of the density on a bond between two like atoms of a non-metal or metalloid to those atoms.", "Electrons between the atoms, as in an electride, count as an atom's unless the density has a maximum there."], "values": {"mean_charges_e": {"Ti": 1.27, "Nb": 0.78, "Mo": -0.79, "Pd": -1.26}, "mean_basin_volumes_Å3": {"Ti": 10.4, "Nb": 14.9, "Mo": 18.9, "Pd": 20.4}}, "structure": {"cell": {"a": 3.22, "c": 6.235}, "sites": [["Ti", "1a", 0, 0, 0], ["Nb", "1a", 0, 0, 0.477], ["Mo", "1b", 0.5, 0.5, 0.2383], ["Pd", "1b", 0.5, 0.5, 0.7481]], "relaxed_in": "r²SCAN", "starting_structure": "a calculated one from the Alexandria database"}, "ground_state": {"method": "r²SCAN", "program": "our DFT code", "energy_above_hull_meV_per_atom": 54, "magnetic_order": "none"}, "run_times": {"this_property": ["Our DFT code, r²SCAN single point with Bader charges (4 atoms, 3,150 k-points): 28 s on 4 vCPUs (AMD EPYC)."]}}